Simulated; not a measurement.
{"formula": "YMnCuGe2", "space_group": "I-4m2", "property": "magnetocrystalline anisotropy and orbital moments", "method": {"name": "r²SCAN with spin–orbit coupling, in the projected form, by second variation, summed by tetrahedra", "program": "dft", "known_error": "On 20 ferromagnetic metals in our tests, given their measured structures and orders, it had the measured easy direction for 16 and the anisotropy constant within a factor of two for 10, but another order can reverse its sign. r²SCAN has no unique form for spins that can tilt. On 60 random magnets with small cells, in the DFT code but with smearing, older PAW data and coarser k-meshes, the spin–orbit part in its multicollinear form, which we trust less, differed from the projected form's by a median of 21%, and had the other sign for 6. In the projected form, second variation came within 10% of self-consistent runs for 56 of the 58 of those that had both."}, "notes": ["The anisotropy is for 0 K, and includes the dipolar energy. We haven't tested the orbital moments against measurements.", "The remaining notes are on the crystal's structure and ground state.", "r²SCAN can give a metal moments that are too large, or that the real one lacks, and can choose the wrong order."], "values": {"anisotropy_constant_MJ_per_m3": -0.27, "anisotropy_energy_meV_per_magnetic_atom": -0.15, "easy_plane_at_right_angles_to": "c", "direction_is_clear_of_the_k_point_error": true, "field_that_turns_it_out_of_the_plane_T": 1.4, "spin_magnetisation_T": 0.49, "orbital_moments_μB": {"spins along c": {"Mn": 0.011, "Cu": 0.004}, "spins along a": {"Mn": 0.013, "Cu": 0.003}}}, "structure": {"cell": {"a": 4.053, "c": 10.621}, "sites": [["Y", "2a", 0, 0, 0], ["Mn", "2c", 0, 0.5, 0.25], ["Cu", "2d", 0, 0.5, 0.75], ["Ge", "4e", 0, 0, 0.3829]], "relaxed_in": "r²SCAN", "starting_structure": "a calculated one from the Alexandria database"}, "ground_state": {"method": "r²SCAN", "program": "dft", "energy_above_hull_meV_per_atom": 16, "magnetic_order": "ferromagnetic"}, "notes_on_the_results": {"notes": ["Spin–orbit coupling is added to the collinear state by second variation. In r²SCAN the spin moments within atomic spheres are Y 0.03, Mn 3.53, Cu 0.03, Ge −0.05 μB.", "The spins lie in the plane at right angles to c. Along c they cost 0.150 meV per magnetic atom more, so K = −0.275 MJ/m³, to within about 0.002 from the k-points and how they are summed.", "In meV per magnetic atom, the energy along a less that along c is made of −0.129 from spin–orbit coupling in second variation with smearing, +0.000 from removing the smearing and −0.021 from the dipolar fields between the atoms (without a sample's shape). Half the change in each element's spin–orbit energy is Y −0.010, Mn −0.082, Cu −0.028, Ge −0.007. That splits what two elements cause together equally between them, and would add up to the first part if second order were exact.", "Orbital moments are means over a site's atoms, projected on orthogonalised (Löwdin) atomic orbitals, in second variation, and positive where parallel to the atom's spin.", "As a magnet it has no easy axis, and so no magnetic hardness.", "The dipolar part is summed over the spin density of the run without spin–orbit coupling. It leaves out each atom's field on itself, taking an atom to be all the points that lie nearest to it. With touching spheres as the atoms, it would be −0.020 meV per magnetic atom, in place of −0.021.", "In its projected form, r²SCAN sees the spin density only along the direction that is being tested, so a tilt of the spins away from that direction has no exchange field.", "The finest k-mesh has 4,096 points. The directions' energies are summed on it by tetrahedra, which have no smearing but converge more slowly with the k-mesh. The density, the spin and orbital moments and the elements' shares have a Gaussian smearing of 0.1 eV. The PAW data and the cutoff, of 528 eV, are the defaults of the DFT code."]}, "run_times": {"this_property": ["r²SCAN single point (5 atoms, 512 k-points, spin-polarised): 20 s on 4 vCPUs (Intel Xeon).", "NumPy and SciPy, dipolar sum over the spin density: 3 s on 4 vCPUs (Intel Xeon).", "r²SCAN single point with force-theorem magnetic anisotropy, continued from the converged state, 2 runs (5 atoms, 512 k-points, spin-polarised): 42 s and 2.4 min (4,096-point k-mesh for the non-self-consistent bands) on 4 vCPUs (Intel Xeon).", "Together these used 14 vCPU-minutes."]}}